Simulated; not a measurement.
{"formula": "BaTh2ZnP4", "space_group": "Cmcm", "property": "orbital make-up of the electronic states", "method": {"name": "r²SCAN+rVV10, with Löwdin's projections of the states", "program": "our DFT code", "known_error": "In our tests on 61 crystals, our DFT code and VASP agreed within 0.05 eV on a centre and 1 point on a share nine times in ten, but another choice of orbitals often changes a share by 10 to 60% of itself, and typically moves a centre by 0.1 eV, or by 0.3 for an early metal's d and 0.7 for a metal's p."}, "notes": ["Our DFT code projects the states on free atoms' orbitals, made orthogonal by Löwdin's method, and our own script averages over energy, so counts and shares are approximate.", "A shell's centre is the mean energy of the middle 80% of its filled states, over all its element's atoms, and its marks are the means around their 10% and 90% points. Its count includes its share of the bonds, so a formally empty shell has one too.", "In our tests against measurement (in arXiv:1505.05245 and arXiv:2007.11150), r²SCAN put the d states of Zn and Cd 1.6 to 3.2 eV too high.", "Energies are from the valence-band top, and states are counted down to −12 eV, or −17 for Ba 5p, Th 6d, Zn 3d and P 3p. A shell may have gaps between its marks, so its centre is a mean and needn't be a level. Weight in a distant band can pull a mark far out, and the centre too.", "The shares of the highest filled and the lowest empty state are means over any states that are degenerate with them. Those within 0.3 eV can differ, since a flatter band nearby can outweigh that state.", "In reality the 5f states of Th are much changed by spin–orbit coupling and by correlation, which are left out, so their figures are only a rough guide.", "The rest of the states lies in shells that aren't named, such as most elements' outer s, or in no orbital, as between the atoms. Most metals' empty p shells aren't projected on, so their neighbours' counts and shares take in part of that weight.", "The empty d shell of Ba is projected on for the shares, and not for the counts.", "The d shells of Ba and Th are wide enough to take in part of the neighbours' states, so their weight in the filled states can be too high.", "The f shell of Th is empty in the free atom, so its count is mixed in from other states, and its weight in the filled states depends much on the projection.", "r²SCAN puts the empty f levels of Th too low, so their share of the lowest empty states can be too high.", "These states are calculated without spin–orbit coupling, which would split Ba 5p, Th 5f and Th 6d."], "caution": "The crystal's structure or ground state is in some doubt; see the notes after the results.", "structure": {"cell": {"a": 4.184, "b": 14.096, "c": 14.086}, "sites": [["Ba", "4c", 0, 0.1073, 0.25], ["Th", "8f", 0, 0.3663, 0.0579], ["Zn", "4c", 0, 0.8399, 0.25], ["P", "4a", 0, 0, 0], ["P", "4c", 0, 0.4329, 0.25], ["P", "8f", 0, 0.2627, 0.6159]], "relaxed_in": "r²SCAN+rVV10", "starting_structure": "a calculated one from the Alexandria database"}, "values": {"filled_shells": {"Ba 5p": {"electrons_per_atom": 6.0, "centre_eV": -12.73, "lower_mark_eV": -13.0, "upper_mark_eV": -12.0}, "Th 6d": {"electrons_per_atom": 2.5, "centre_eV": null, "lower_mark_eV": null, "upper_mark_eV": -0.9}, "Th 5f": {"electrons_per_atom": 0.6, "centre_eV": -1.02, "lower_mark_eV": -4.5, "upper_mark_eV": -0.3}, "Zn 3d": {"electrons_per_atom": 9.9, "centre_eV": -6.79, "lower_mark_eV": -7.1, "upper_mark_eV": -6.6}, "P 3p": {"electrons_per_atom": 4.1, "centre_eV": -1.63, "lower_mark_eV": -3.5, "upper_mark_eV": -0.5}}, "shares_within_0.3_eV_of_the_valence_band_top_percent": {"P 3p": 71, "Th 5f": 17, "Th 6d": 4, "Ba 5d": 3, "Zn 3d": 1, "the rest": 4}, "shares_within_0.3_eV_of_the_conduction_band_bottom_percent": {"Th 6d": 57, "P 3p": 14, "Ba 5d": 14, "Th 5f": 8, "the rest": 6}, "shares_of_the_highest_filled_state_percent": {"P 3p": 71, "Th 5f": 22, "Ba 5d": 2, "Zn 3d": 1, "the rest": 3}, "shares_of_the_lowest_empty_state_percent": {"Th 6d": 60, "Ba 5d": 17, "P 3p": 14, "Th 5f": 4, "Zn 3d": 1, "the rest": 5}}, "ground_state": {"method": "r²SCAN+rVV10", "program": "our DFT code", "energy_above_hull_meV_per_atom": 4, "magnetic_order": "none"}, "notes_on_the_results": {"notes": ["Part of Th 6d lies far down, among the s bands, which pull its lower mark down to −9.2 eV, and can pull its centre too, which comes out at −2.89 eV, so neither is given as a value.", "The highest energy at which Ba 5p holds most of the states is −12.45 eV, and the next band begins 1.85 eV above that.", "The remaining notes are on the crystal's structure and ground state.", "In r²SCAN+rVV10, a gap as narrow as this crystal's is often half the real one, or less."]}, "run_times": {"this_property": ["Our DFT code, r²SCAN+rVV10 single point with density of states, 2 runs (16 atoms, 147 k-points, 784-point k-mesh for the density of states): 83 to 91 s each on 16 vCPUs (Intel Xeon).", "Of these, the runs added for the analysis of the shells (methods run: r²SCAN+rVV10) used 22 vCPU-minutes.", "Of these, the runs added for the analysis of the band edges (methods run: r²SCAN+rVV10) used 24 vCPU-minutes.", "A calculation may also rest on runs that weren't added for it."]}}